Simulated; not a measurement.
{"film": "amorphous sp²-bonded BN", "guest": "Ga", "charge": "+1", "method": "Plane-wave PAW DFT in our DFT code, at Γ, in fixed periodic cells with one added atom of the guest. Many starts were proposed by a learned potential, and r²SCAN found every structure here, with a cutoff of 330 eV, coarse grids and a held total spin. Energies are single points at those structures, with a free spin and the program's search for lower electronic states, in r²SCAN, r²SCAN+rVV10 and PBEsol at 570 eV, and in HSE06 and DD-PBE0 at 510 eV. (The cutoffs are smooth, and the program's warnings quote their upper ends, 10% higher.) Another method may prefer another site, spin or path than r²SCAN's. DD-PBE0 is PBE0 with 1/ε∞ of exact exchange, here 0.27. A full shell with a wide gap was tested for a magnetic state only in r²SCAN. There is no spin–orbit coupling, and no thermal or zero-point term. A cell's highest filled and lowest empty Kohn–Sham levels are given where they lie at the guest, shifted for its images, which can put them outside the gap.", "cells": "The film is modelled by 5 periodic cells, with no surface, which were chosen from 12 for a low energy and a wide gap. Each was built from chosen groups, with no dangling bond, by Wooten, Winer and Weaire's bond switching on our own rough springs, at a chosen 2.1 g/cm³, so its chemistry is assumed, and a deposited film has more defects. The learned potential PET-MAD-S 1.6 then relaxed each, with or without a brief anneal, and kept whichever of 20 or more local disturbances lowered it, and r²SCAN+rVV10 relaxed it to zero stress. This record uses 3 of them.", "check_against_measurements": "This film and charge haven't been checked. In the method's main check, which it missed, singly charged ions' barriers in SiO₂ and As₂Se₃ were about a quarter too low. Six looser comparisons were from 56% too low to 31% too high, and four disputed or doubtful measurements were missed by factors of 2 to 9.", "known_errors": "Cells' barriers scatter by a median 21% of their mean. A missed chain leaves a barrier too high, and a missed site too low. Searched twice as hard from another seed, 11 barriers under 2.8 eV moved by a mean of 7% (37% at worst). Higher ones are usually too high: 11 moved by a mean of 12% (39% at worst), mostly downwards. The RPA, at r²SCAN's structures, differed from 113 full shells' barriers by a mean of 4%, and VASP's r²SCAN from 14 barriers by 1%. In cells four times as large, 9 barriers at charge +1 moved by a mean of 1.4%, and 3 other saddles weren't found again. Real films have rarer and deeper traps, and other defects, than a few small cells do.", "film_alone": {"atoms_in_a_cell": {"B": 66, "N": 66}, "density_g_per_cm3": 2.14, "r²SCAN_permittivity_at_Γ_as_a_median_of_three_cells": {"static": 5.74, "optical": 3.69}, "gap_at_Γ_eV": {"r²SCAN": 2.53, "r²SCAN+rVV10": 2.5, "PBEsol": 1.99, "HSE06": 3.39, "DD-PBE0": 4.33}, "flaws_summed_over_these_cells": {"B with 4 bonds": 2}}, "definitions": "A cell's barrier is the highest top on the lowest chain of hops found that takes the guest from its lowest site to a site at least 10 Å away, and counts from the lowest site. The search, in r²SCAN, pulled the guest from the low sites in many directions, ran elastic bands between some of them, converged the saddles that mattered, and relaxed to both sides of each. The other methods were run only at the first site and r²SCAN's one or two highest tops, so they can miss their own highest. It's that atom's own barrier, with no field and no other defect. The charge is the whole cell's, and the barrier has no correction for its images. The film's strain energy is that of its atoms as they stand, with the guest taken away, over the untouched film. Its lasting change compares the last site with the first, each emptied and relaxed. Two of the film's atoms count as bonded up to 0.33 Å over their covalent radii's sum, unless both are Si, Ge, B or P and they share two or more N, O or C neighbours. A bond is listed as broken or made only if their distance also changes by over 0.5 Å, and a metal's contacts with metals, Si or Ge aren't listed.", "this_charge's_mean_energy_over_the_stablest_at_mid-gap_eV": {"r²SCAN": 0.0, "HSE06": 0.0}, "methods_spread_percent_of_r²SCAN's": 20, "methods_agree_on_the_cells'_order": true, "rates": {"about": "log₁₀ of the rate a second of such a move, from each method's mean barrier, with an assumed prefactor of 10¹³ a second, no field, and the film and the charge unchanged. An error of 0.2 eV is 1.5 powers of ten at 400 °C.", "100 °C": {"r²SCAN": -29.0, "r²SCAN+rVV10": -28.7, "PBEsol": -21.6, "HSE06": -29.4, "DD-PBE0": -29.9, "r²SCAN's_slowest_and_fastest_cells": [-38.4, -22.9]}, "400 °C": {"r²SCAN": -10.3, "r²SCAN+rVV10": -10.1, "PBEsol": -6.2, "HSE06": -10.5, "DD-PBE0": -10.8, "r²SCAN's_slowest_and_fastest_cells": [-15.5, -6.9]}}, "by_cell": {"cell 1": {"search": "12 paths that a learned potential proposed, 193 pulls (15 of them drawing together atoms of the film that had lost a bond) and 13 bands met 86 sites and 40 converged saddles, in 14,600 force calls, of which the last 7,201 gained little or nothing.", "r²SCAN": {"lowest_site": {"film's_bonds_changed": {"broken": {"B–N": 3}, "made": {"B–N": 2}}, "neighbours_Å": "N 1.90, N 1.91, N 1.99, B 2.05", "guest's_Bader_charge_e": 1.38, "cell's_moment_μB": 0, "film's_strain_energy_eV": 4.75, "atoms_within_3.6_Å_of_the_guest_xyz": "N -1.28 -1.40 -0.12; N -0.20 1.66 -0.93; N -0.37 0.67 1.84; B 1.80 -0.99 0.01; B -1.08 -1.98 -1.41; N -0.25 -1.19 -2.37; B 0.81 1.64 1.97; B -1.12 -2.23 1.05; B 1.17 -1.36 -2.14; B 0.97 2.35 -1.19; B -1.12 1.95 1.72; B -0.52 -0.41 2.81; N 1.86 -2.00 -1.03; B -1.33 2.22 -1.61; N -0.87 -1.74 2.44; N 2.90 -0.85 0.93; N 2.20 1.37 1.82; N 2.45 2.19 -0.63; N 0.02 2.83 1.86; B 2.81 -0.01 2.09; B -0.49 -0.28 -3.48"}, "highest_top": {"distance_from_the_lowest_site_Å": 1.5, "film's_bonds_changed_since_then": {"broken": {"B–N": 2}, "made": {"B–N": 3}}, "neighbours_Å": "N 1.93, B 1.97, N 2.07", "guest's_Bader_charge_e": 1.03, "cell's_moment_μB": 0, "film's_strain_energy_eV": 3.55, "atoms_within_3.6_Å_of_the_guest_xyz": "N 0.66 1.81 -0.02; B 0.15 -1.96 0.00; N 0.70 0.30 1.93; B -0.72 2.14 -0.63; N 1.12 -2.07 1.11; B -0.51 1.05 2.34; B 1.15 1.88 1.47; N -2.04 1.68 -0.23; B 1.26 -1.06 2.17; N -1.84 0.46 2.07; N -2.18 -1.89 -0.01; B -0.32 -1.96 -2.20; N 0.29 -2.78 -1.16; B -2.65 1.11 1.07; B 0.23 0.15 -3.26; B 0.86 3.09 -0.69; N -0.06 2.40 2.31; N 0.64 -1.23 -3.06; N -1.71 -1.78 -2.40; N -0.23 3.05 -1.64; N 2.68 -2.09 -0.82; B 2.43 -2.49 0.57; N -1.15 0.43 -3.37"}, "hops": [{"top_eV": 2.01, "neighbours_at_the_top_Å": "N 1.90, N 2.00, B 2.02, N 2.16", "next_site_eV": 1.6, "neighbours_there_Å": "N 1.91, B 2.02, N 2.10, N 2.20", "guest_moves_Å": 0.2, "film's_largest_move_Å": 1.3, "lesser_sites_passed": 2}, {"top_eV": 3.81, "neighbours_at_the_top_Å": "N 1.93, B 1.97, N 2.07", "next_site_eV": 2.31, "neighbours_there_Å": "N 1.97, B 2.13, N 2.41, N 2.41", "guest_moves_Å": 3.4, "film's_largest_move_Å": 1.2, "lesser_sites_passed": 1}, {"top_eV": 3.8, "neighbours_at_the_top_Å": "B 2.44, B 2.44, N 2.50, B 2.51", "next_site_eV": 1.73, "neighbours_there_Å": "none (the nearest is N at 2.54)", "guest_moves_Å": 4.5, "film's_largest_move_Å": 1.3, "lesser_sites_passed": 1}, {"top_eV": 3.66, "neighbours_at_the_top_Å": "N 2.27, B 2.65", "next_site_eV": 1.67, "neighbours_there_Å": "N 2.25, N 2.34", "guest_moves_Å": 3.3, "film's_largest_move_Å": 1.8, "lesser_sites_passed": 4}, {"top_eV": 3.33, "neighbours_at_the_top_Å": "N 2.36", "next_site_eV": 1.36, "neighbours_there_Å": "N 2.48", "guest_moves_Å": 1.9, "film's_largest_move_Å": 1.8, "lesser_sites_passed": 2}, {"top_eV": 2.99, "neighbours_at_the_top_Å": "N 2.43", "next_site_eV": 2.93, "neighbours_there_Å": "N 2.38, B 2.44", "guest_moves_Å": 2.1, "film's_largest_move_Å": 1.0, "lesser_sites_passed": 2}], "film's_bonds_changed_at_the_end": {"broken": {"B–N": 2}, "made": {"B–N": 3}}, "lasting_change_in_the_film_eV": -0.27}}, "cell 2": {"search": "13 paths that a learned potential proposed, 178 pulls (4 of them drawing together atoms of the film that had lost a bond) and 7 bands met 59 sites and 34 converged saddles, in 10,834 force calls, of which the last 3,832 gained little or nothing.", "r²SCAN": {"lowest_site": {"film's_bonds_changed": {"broken": {"B–N": 2}, "made": {"B–N": 2}}, "neighbours_Å": "N 2.01", "guest's_Bader_charge_e": 0.7, "cell's_moment_μB": 0, "highest_filled_level": {"over_the_film's_valence_edge_eV": -0.32, "share_on_the_guest": 0.43}, "film's_strain_energy_eV": -2.25, "atoms_within_3.6_Å_of_the_guest_xyz": "N -0.52 -1.80 0.72; N -0.51 0.96 2.44; N 1.67 -2.16 -0.15; B 0.64 -2.57 0.81; B -1.47 1.69 1.67; N 0.81 -0.28 -2.82; B -0.05 -1.45 -2.75; B -1.69 -2.48 1.07; N -2.71 0.90 1.47; B 1.74 -2.25 -1.55; B -2.60 -0.50 1.89; B 0.13 0.96 -3.16; N -1.28 1.05 -2.92; B 2.26 -0.23 -2.50; B 2.89 -1.79 0.53; B -2.10 -0.12 -2.73; B -0.83 -0.12 3.35; B 0.68 1.03 3.24; N 3.26 -0.57 1.11; N -2.91 -1.71 1.12; B 1.94 2.49 1.69; N 0.57 -2.68 -2.33; N -1.28 3.07 1.37"}, "highest_top": {"distance_from_the_lowest_site_Å": 7.4, "film's_bonds_changed_since_then": {"made": {"B–N": 1}}, "neighbours_Å": "N 2.35, N 2.52, B 2.62", "guest's_Bader_charge_e": 0.7, "cell's_moment_μB": 0, "film's_strain_energy_eV": -2.33, "atoms_within_3.6_Å_of_the_guest_xyz": "N 1.77 -0.23 1.53; N 1.43 -0.02 -2.07; B 1.78 -1.27 -1.45; N -2.54 0.53 0.44; B -2.11 0.08 1.74; N -2.03 -0.14 -1.84; N 0.56 1.98 1.88; B -2.70 -0.42 -0.61; B 1.87 1.24 1.73; B 0.95 -0.90 2.51; B -1.50 1.21 -2.11; N -1.86 -1.32 1.82; B -0.30 1.16 2.77; B -2.41 1.89 0.08; B 2.65 -1.25 0.92; N 2.91 -1.20 -0.51; B 0.51 0.18 -3.16; N -2.06 2.24 -1.28; N 0.37 -2.21 2.46; B 2.33 1.13 -2.10; N -0.41 1.32 -3.08; N -1.73 1.06 2.73; N 1.27 -2.58 -1.91; N 0.37 0.05 3.52; B -1.04 -1.95 2.84; B -2.74 -2.11 0.99"}, "hops": [{"top_eV": 2.03, "neighbours_at_the_top_Å": "N 2.46, N 2.52, B 2.52", "next_site_eV": 1.83, "neighbours_there_Å": "N 2.23", "guest_moves_Å": 3.4, "film's_largest_move_Å": 1.0, "lesser_sites_passed": 1}, {"top_eV": 2.66, "neighbours_at_the_top_Å": "N 2.35, N 2.52, B 2.62", "next_site_eV": 1.64, "neighbours_there_Å": "N 2.15, B 2.21, N 2.25, B 2.37", "guest_moves_Å": 7.1, "film's_largest_move_Å": 0.4, "lesser_sites_passed": 2}], "film's_bonds_changed_at_the_end": {"made": {"B–N": 1}}, "lasting_change_in_the_film_eV": -0.17}}, "cell 3": {"search": "10 paths that a learned potential proposed, 450 pulls (35 of them drawing together atoms of the film that had lost a bond) and 13 bands met 112 sites and 42 converged saddles, in 26,167 force calls, of which the last 7,330 gained little or nothing.", "r²SCAN": {"lowest_site": {"film's_bonds_changed": {"broken": {"B–N": 5}, "made": {"B–N": 9}}, "neighbours_Å": "N 2.11, N 2.31", "guest's_Bader_charge_e": 0.7, "cell's_moment_μB": 0, "film's_strain_energy_eV": -2.52, "atoms_within_3.6_Å_of_the_guest_xyz": "N 0.40 1.90 0.84; N 1.65 1.19 -1.09; B 1.13 2.31 -0.22; B -0.40 2.12 1.95; B 1.44 1.37 -2.57; B -2.59 0.73 1.83; N -1.88 2.00 1.75; B 3.01 1.12 -0.61; N -2.26 -0.33 2.67; B -3.42 -0.90 0.26; N -2.74 -2.13 0.88"}, "highest_top": {"distance_from_the_lowest_site_Å": 7.2, "film's_bonds_changed_since_then": "none", "neighbours_Å": "N 2.39, N 2.43, N 2.46, N 2.47, B 2.56", "guest's_Bader_charge_e": 0.68, "cell's_moment_μB": 0, "film's_strain_energy_eV": -2.4, "atoms_within_3.6_Å_of_the_guest_xyz": "N -0.47 -2.30 0.44; N -0.81 1.03 2.04; N 1.59 -1.63 -0.93; N -1.03 2.24 -0.18; B 0.56 -1.55 -1.96; B -1.61 1.76 1.16; B -1.82 1.56 -1.25; B 1.07 -0.96 2.29; B 0.56 1.36 2.28; B 1.19 -2.41 0.32; N 0.37 -0.41 -2.82; B 0.26 2.79 -0.68; N 1.50 0.37 2.46; N -0.25 -1.31 2.61; B -1.23 -2.61 -0.76; B -0.98 -2.24 1.81; N 2.07 -1.73 1.56; B 2.79 -0.90 -1.18; B -0.92 -0.04 3.18; N -1.38 1.47 -2.65; N -0.35 -2.71 -1.97; N -3.09 0.97 -1.00; B -0.90 0.24 -3.30; B 3.27 -0.70 1.27"}, "hops": [{"neighbours_at_the_top_Å": "N 2.39, N 2.43, N 2.46, N 2.47, B 2.56", "next_site_eV": 2.48, "neighbours_there_Å": "N 2.23, B 2.41, N 2.52, B 2.63, B 2.64", "guest_moves_Å": 8.2, "film's_largest_move_Å": 0.6, "lesser_sites_passed": 4}, {"top_eV": 2.72, "neighbours_at_the_top_Å": "N 2.05, B 2.12, N 2.32, B 2.35", "next_site_eV": 2.47, "neighbours_there_Å": "N 2.02, B 2.11, N 2.12, N 2.12, B 2.63, B 2.64", "guest_moves_Å": 1.9, "film's_largest_move_Å": 0.3}, {"top_eV": 2.63, "neighbours_at_the_top_Å": "N 1.98, N 2.10, B 2.19, N 2.20, B 2.40, B 2.44, B 2.60", "next_site_eV": 2.48, "neighbours_there_Å": "N 1.90, N 2.02, B 2.12, B 2.25, N 2.27, N 2.47, B 2.65", "guest_moves_Å": 0.5, "film's_largest_move_Å": 0.5}], "film's_bonds_changed_at_the_end": "none", "lasting_change_in_the_film_eV": 0.0}}}, "run_times": ["further relaxations at one charge, in r²SCAN at the searches' cutoff, in our DFT code, 3 runs (133 atoms): 640 to 1,841 s each on 8 vCPUs (Intel Xeon).", "a stretch of the search for hops, in r²SCAN at the searches' cutoff, in our DFT code, 8 runs (133 atoms): 2,504 to 7,437 s each on 16 vCPUs (AMD EPYC, Intel Xeon).", "searches for saddles and their ends with a learned potential, and not DFT, 6 runs (133 atoms): 317 to 583 s each on one shared H100.", "saddles from proposed paths, in r²SCAN at the searches' cutoff, in our DFT code, 3 runs (133 atoms): 7,842 to 9,879 s each on 8 vCPUs (Intel Xeon).", "single points in r²SCAN, with the search for lower states, in our DFT code, 10 runs (132 to 133 atoms): 104 to 665 s each on 8 vCPUs (Intel Xeon).", "single points in r²SCAN, then r²SCAN+rVV10, then PBEsol, with the search for lower states, in our DFT code, 8 runs (133 atoms): 66 to 272 s each on 8 vCPUs (AMD EPYC, Intel Xeon).", "single points in HSE06, then DD-PBE0, with the search for lower states, in our DFT code, 8 runs (133 atoms): 13 to 24 s each on one H100.", "relaxations of the film with the guest taken out, in r²SCAN at the searches' cutoff, in our DFT code, 3 runs (132 atoms): 557 to 884 s each on 4 vCPUs (Intel Xeon)."]}